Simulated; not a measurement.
{"material": "amorphous SiO₂/largely crystalline HfO₂ with an oxide layer of 50% Ba and 50% Y, at 3.6×10¹⁴ cations/cm²", "family": "thinner and thicker dipole layers between amorphous silica and largely crystalline hafnia", "design": {"dopant": "Y", "codopant": "Ba", "share": 50, "cations": 4}, "added_cations_1e14_per_cm2": {"Ba": 1.81, "Y": 1.81}, "method": "Learned potentials made this structure. NEP89 quenched the two films, and PET-MAD relaxed them, and then, with every mass set to 25 u, melted the middle of the stack at 5000 K, held it at 3200 K for 4.5 ps, cooled it to 1400 K in 9 ps and then to 100 K, and relaxed it. r²SCAN at 500 eV (PAW, Γ point, dipole correction) then relaxed it for up to 12 steps, towards 0.12 eV/Å. Atoms tagged 0 stayed where the potentials put them, and those tagged 2 moved as one body. The undoped stacks' and crystalline oxides' values were calculated beforehand in the DFT code, with the same PAW files. A threshold shift is the vacuum step of a blank, which is the same stack with a layer of HfO₂, less this stack's. The blank's layer has as many cations as this one. What HSE06 adds to the blank is taken from a blank with eight. No cell was tested for whether bonds still join the silica to the hafnia.", "check_against_measurements": "At this dose the method failed its check. With La, Al and Y, mean shifts from the blank were 0.165 V off, where predicting no shift gives 0.166, though the three came out in the measured order. From the stack with no layer, which wasn't the check's zero, they were 0.05 V off. The measured values were interpolated or scaled from other doses, and the other elements and quantities are unchecked at this one. No measured shift was compared for Ba. Measured with Y alone, in other stacks: −0.14 V for 0.1 nm of its oxide, and −0.22 V for 0.7 nm (Zheng et al., IEEE Transactions on Electron Devices, 2022).", "limits": "There is no silicon channel, gate metal or fixed charge, and the layer was put at the interface by hand. The potentials have no explicit long-range electrostatics. PET-MAD's energies favour large dipoles more than r²SCAN's do, so it probably exaggerates differences between layers. The slab's free faces can set its gap. The melt's height is fixed by an assumed volume for each oxide, which the added thickness mostly repeats.", "note": "This is one small glass. Its step scatters from glass to glass by 0.6 to 1.2 V, depending on the layer, so only the mean of many is a prediction. A state's shares are as the DFT code divides it among the atoms, and another division would give other shares.", "zero_of_the_shifts": "The blank only adds HfO₂ to HfO₂, which should shift nothing, yet its vacuum step lies 0.21 ± 0.05 V from that of the stack with no layer, for an unknown cause. So the zero of these shifts is unsure by about that much, and those from the blank were mostly more negative than the measured ones.", "threshold_shift_of_all_cells_V": {"mean": -0.535, "standard_error": 0.074, "cells": 128, "mean_from_the_stack_with_no_layer": -0.322}, "r2SCAN": {"vacuum_step_hafnia_less_silica_eV": -1.152, "slab_gap_eV": 4.062, "highest_filled_state_shares": {"O": 0.94, "Si": 0.0, "Hf": 0.05, "Y": 0.0, "Ba": 0.0}, "lowest_empty_state_shares": {"O": 0.39, "Si": 0.0, "Hf": 0.61, "Y": 0.0, "Ba": 0.0}, "threshold_shift_V": -0.38, "largest_force_left_eV_per_angstrom": 0.108, "dopants": {"Ba": {"effective_coordination_number": 6.28, "oxygen_bond_angstrom": 2.763, "share_of_its_oxygens_on_Si": 0.54, "share_of_its_oxygens_on_Hf": 0.62}, "Y": {"effective_coordination_number": 4.57, "oxygen_bond_angstrom": 2.22, "share_of_its_oxygens_on_Si": 0.6, "share_of_its_oxygens_on_Hf": 0.6}}, "Si_O_Si_bridges": 43, "oxygens_on_one_Si": 10, "O_O_bonds": 0}, "structure_from_the_learned_potentials": {"cell_angstrom": [10.5, 10.5, 28.0], "elements": "O O O O O O Si O Si Si Si O O O O O Si Si Si O O O O O O Si Si Si O O O Si O O O O Si O O O O Si O O O O Si Si O O Si Si O O Si O O O O O Si Si Si Si O O O Si O O O Si O O Hf O O Hf Hf Hf O O O Hf O O O O Hf O O O Hf O O Hf O O O O Hf O Hf O O Hf O O O O O O Hf Hf Hf O Hf Hf O O O Hf Hf O Hf O O O Hf O Hf O O O O O O O O Hf Hf O O Hf O O Y Ba Ba O O O Y", "tags": "010001100100101110101101100111011110100001101111011100001100000110101010222211121121122122122121222111221222211122111111122211121211212121222211111111111", "positions_angstrom": [[2.609, 7.785, 8.223], [9.054, 3.492, 14.29], [5.663, 5.964, 8.44], [4.306, 8.141, 6.275], [8.296, 1.01, 6.111], [7.223, 9.905, 9.774], [8.991, 4.664, 15.375], [8.242, 5.737, 7.435], [5.286, 4.387, 8.374], [7.25, 6.733, 11.367], [10.488, 8.053, 6.389], [6.395, 3.799, 7.364], [1.491, 3.528, 12.497], [2.153, 3.563, 5.655], [5.404, 3.73, 9.824], [1.241, 9.837, 9.423], [2.205, 4.621, 11.528], [8.825, 5.439, 5.948], [1.272, 8.242, 9.059], [3.838, 4.085, 7.712], [5.182, 0.785, 10.497], [1.692, 5.918, 12.341], [0.274, 1.742, 5.944], [3.808, 4.665, 11.703], [5.084, 0.412, 13.302], [6.728, 1.001, 6.442], [0.624, 3.317, 6.189], [2.121, 2.079, 13.007], [7.669, 6.761, 9.793], [6.644, 8.245, 11.721], [6.477, 1.127, 8.069], [5.888, 0.137, 9.201], [8.545, 6.608, 12.349], [7.535, 0.266, 12.363], [5.598, 2.83, 12.22], [6.797, 8.0, 7.459], [1.225, 3.075, 9.091], [1.538, 8.068, 5.871], [9.853, 0.628, 8.139], [2.889, 5.972, 6.199], [6.051, 10.086, 6.018], [1.59, 7.564, 12.095], [1.965, 1.708, 8.5], [4.785, 4.361, 5.295], [0.949, 1.009, 13.042], [1.833, 4.279, 9.994], [4.84, 1.328, 11.988], [0.684, 0.794, 9.073], [9.567, 6.902, 5.651], [0.249, 2.091, 10.044], [7.628, 9.564, 11.287], [9.221, 8.043, 12.813], [9.976, 4.324, 5.619], [4.895, 9.647, 8.339], [7.15, 6.618, 8.252], [6.222, 2.207, 5.458], [2.797, 8.398, 12.608], [1.2, 7.531, 10.496], [7.487, 4.775, 5.186], [0.604, 3.731, 7.743], [3.409, 4.463, 6.178], [5.507, 8.925, 7.021], [6.265, 3.812, 5.744], [5.308, 4.197, 11.355], [3.256, 1.669, 11.913], [0.049, 7.833, 8.04], [9.308, 4.2, 16.954], [2.859, 7.511, 6.639], [8.362, 8.754, 13.987], [9.984, 9.557, 6.04], [8.562, 1.621, 17.926], [9.77, 0.587, 6.532], [8.845, 3.55, 20.8], [1.852, 8.801, 20.807], [7.096, 10.214, 21.286], [3.596, 1.155, 22.814], [0.129, 4.736, 19.145], [6.682, 9.937, 14.214], [1.97, 3.375, 18.723], [5.347, 2.302, 22.388], [0.387, 2.187, 18.545], [7.484, 5.273, 15.55], [3.601, 8.846, 22.766], [10.411, 0.513, 17.419], [5.333, 7.174, 17.096], [1.849, 6.079, 20.998], [7.098, 6.405, 22.81], [10.472, 1.008, 15.548], [7.097, 4.964, 21.284], [1.848, 3.551, 20.803], [10.336, 5.629, 15.276], [5.35, 3.548, 20.802], [3.597, 10.214, 21.289], [1.821, 4.52, 17.047], [8.847, 8.798, 20.804], [6.934, 5.976, 17.466], [0.099, 6.405, 22.812], [5.346, 0.827, 21.0], [7.098, 1.156, 22.81], [7.537, 0.949, 15.076], [0.203, 5.995, 17.43], [3.578, 4.759, 19.128], [8.846, 2.302, 22.385], [3.599, 3.596, 22.76], [3.584, 5.532, 15.264], [1.85, 7.55, 22.39], [1.848, 0.828, 20.999], [0.097, 1.156, 22.812], [3.599, 6.403, 22.81], [5.267, 4.632, 17.231], [0.183, 7.436, 18.893], [3.504, 2.22, 18.546], [0.098, 10.215, 21.288], [3.598, 4.964, 21.284], [8.87, 8.388, 18.724], [8.82, 6.807, 17.349], [5.166, 3.264, 18.682], [3.602, 5.991, 17.245], [3.549, 7.391, 18.833], [5.951, 2.041, 17.339], [8.838, 9.656, 17.174], [5.348, 7.551, 22.386], [1.848, 2.301, 22.388], [0.097, 8.847, 22.763], [5.225, 8.557, 18.718], [3.67, 9.856, 19.167], [7.219, 4.461, 18.986], [8.848, 0.826, 20.998], [1.903, 8.659, 18.648], [5.346, 8.799, 20.801], [7.091, 0.426, 17.167], [6.843, 10.012, 19.006], [5.348, 6.076, 20.995], [1.611, 9.931, 17.158], [7.095, 8.847, 22.76], [2.771, 2.549, 14.421], [7.098, 3.598, 22.762], [5.925, 9.653, 16.059], [0.095, 3.598, 22.759], [0.097, 4.966, 21.285], [8.848, 7.551, 22.389], [8.848, 6.078, 20.998], [0.028, 9.906, 19.232], [9.073, 3.322, 18.709], [9.134, 8.973, 11.436], [7.016, 7.413, 18.991], [9.39, 1.426, 13.828], [5.528, 3.374, 14.982], [2.309, 9.776, 14.67], [0.304, 7.929, 13.09], [1.841, 7.148, 16.984], [6.287, 5.446, 11.69], [1.822, 4.628, 14.718]]}, "structure_after_r2SCAN": {"cell_angstrom": [10.5, 10.5, 28.0], "elements": "O O O O O O Si O Si Si Si O O O O O Si Si Si O O O O O O Si Si Si O O O Si O O O O Si O O O O Si O O O O Si Si O O Si Si O O Si O O O O O Si Si Si Si O O O Si O O O Si O O Hf O O Hf Hf Hf O O O Hf O O O O Hf O O O Hf O O Hf O O O O Hf O Hf O O Hf O O O O O O Hf Hf Hf O Hf Hf O O O Hf Hf O Hf O O O Hf O Hf O O O O O O O O Hf Hf O O Hf O O Y Ba Ba O O O Y", "tags": "010001100100101110101101100111011110100001101111011100001100000110101010222211121121122122122121222111221222211122111111122211121211212121222211111111111", "positions_angstrom": [[2.609, 7.785, 8.223], [9.085, 2.858, 14.209], [5.663, 5.964, 8.44], [4.306, 8.141, 6.275], [8.296, 1.01, 6.111], [7.238, 9.763, 9.69], [8.878, 3.982, 15.317], [8.242, 5.737, 7.435], [5.286, 4.387, 8.374], [7.256, 6.597, 11.358], [10.488, 8.053, 6.389], [6.395, 3.799, 7.364], [1.523, 3.289, 12.422], [2.153, 3.563, 5.655], [5.394, 3.692, 9.807], [1.219, 9.8, 9.445], [2.212, 4.456, 11.519], [8.825, 5.439, 5.948], [1.274, 8.209, 9.069], [3.838, 4.085, 7.712], [5.247, 0.712, 10.456], [1.615, 5.726, 12.287], [0.274, 1.742, 5.944], [3.805, 4.556, 11.725], [5.043, 0.258, 13.204], [6.728, 1.001, 6.442], [0.624, 3.317, 6.189], [2.014, 1.742, 12.807], [7.67, 6.708, 9.79], [6.657, 8.125, 11.734], [6.477, 1.127, 8.069], [5.935, 0.087, 9.167], [8.576, 6.46, 12.296], [7.523, 0.093, 12.262], [5.54, 2.692, 12.186], [6.797, 8.0, 7.459], [1.237, 3.024, 9.059], [1.538, 8.068, 5.871], [9.853, 0.628, 8.139], [2.889, 5.972, 6.199], [6.051, 10.086, 6.018], [1.643, 7.373, 12.071], [1.957, 1.658, 8.445], [4.785, 4.361, 5.295], [0.835, 0.693, 12.769], [1.906, 4.183, 9.959], [4.8, 1.201, 11.912], [0.692, 0.757, 9.067], [9.567, 6.902, 5.651], [0.274, 2.057, 10.024], [7.66, 9.409, 11.192], [9.283, 7.886, 12.712], [9.976, 4.324, 5.619], [4.895, 9.647, 8.339], [7.15, 6.618, 8.252], [6.222, 2.207, 5.458], [2.884, 8.138, 12.615], [1.245, 7.444, 10.476], [7.487, 4.775, 5.186], [0.604, 3.731, 7.743], [3.409, 4.463, 6.178], [5.507, 8.925, 7.021], [6.265, 3.812, 5.744], [5.294, 4.091, 11.359], [3.21, 1.455, 11.74], [0.049, 7.833, 8.04], [9.168, 3.458, 16.883], [2.859, 7.511, 6.639], [8.445, 8.645, 13.86], [9.984, 9.557, 6.04], [8.422, 0.843, 17.777], [9.77, 0.587, 6.532], [8.693, 2.71, 20.722], [1.7, 7.961, 20.729], [6.943, 9.375, 21.208], [3.443, 0.315, 22.736], [-0.028, 3.924, 19.077], [6.552, 9.538, 13.986], [1.805, 2.587, 18.628], [5.195, 1.462, 22.31], [0.235, 1.389, 18.436], [7.348, 4.522, 15.478], [3.449, 8.006, 22.688], [10.27, -0.285, 17.312], [5.211, 6.426, 17.034], [1.696, 5.239, 20.92], [6.946, 5.566, 22.732], [10.474, 0.245, 15.444], [6.945, 4.125, 21.206], [1.696, 2.711, 20.725], [10.177, 5.005, 15.27], [5.198, 2.708, 20.724], [3.444, 9.374, 21.211], [1.672, 3.769, 16.975], [8.695, 7.959, 20.726], [6.793, 5.197, 17.419], [-0.053, 5.565, 22.734], [5.194, -0.012, 20.922], [6.946, 0.316, 22.732], [7.398, 0.438, 15.027], [0.047, 5.235, 17.409], [3.415, 3.941, 19.07], [8.694, 1.462, 22.307], [3.446, 2.757, 22.682], [3.48, 4.846, 15.234], [1.697, 6.71, 22.312], [1.696, -0.011, 20.921], [-0.055, 0.317, 22.734], [3.447, 5.564, 22.732], [5.124, 3.864, 17.193], [0.012, 6.656, 18.855], [3.33, 1.447, 18.344], [-0.055, 9.376, 21.21], [3.446, 4.125, 21.206], [8.696, 7.628, 18.637], [8.657, 6.054, 17.302], [4.996, 2.463, 18.61], [3.467, 5.225, 17.214], [3.41, 6.58, 18.803], [5.806, 1.231, 17.32], [8.693, 8.876, 17.053], [5.196, 6.711, 22.308], [1.695, 1.462, 22.31], [-0.056, 8.007, 22.685], [5.08, 7.743, 18.681], [3.525, 9.049, 19.086], [7.078, 3.652, 18.914], [8.695, -0.014, 20.92], [1.75, 7.862, 18.565], [5.194, 7.959, 20.723], [6.956, -0.346, 17.016], [6.711, 9.182, 18.865], [5.196, 5.237, 20.917], [1.477, 9.144, 17.081], [6.943, 8.008, 22.682], [2.612, 2.012, 14.293], [6.945, 2.759, 22.684], [5.782, 9.034, 15.736], [-0.058, 2.758, 22.681], [-0.055, 4.126, 21.207], [8.696, 6.711, 22.311], [8.696, 5.238, 20.92], [-0.136, 9.116, 19.136], [8.921, 2.516, 18.616], [9.158, 8.802, 11.324], [6.864, 6.582, 18.965], [9.338, 0.781, 13.758], [5.387, 2.665, 14.955], [2.312, 9.566, 14.674], [0.348, 7.788, 13.03], [1.7, 6.361, 16.974], [6.293, 5.328, 11.682], [1.671, 4.072, 14.691]]}, "run_times": ["melt and quench of 2 cells with the learned potential PET-MAD, 64 runs (153 atoms): 1,870 to 5,090 s each on 4 vCPUs (AMD EPYC, Intel Xeon).", "r²SCAN relaxation, 128 runs (153 atoms): 103 to 1,250 s each on 16 vCPUs (AMD EPYC, Intel Xeon).", "HSE06 single point, 4 runs (153 atoms): 381 to 768 s each on 16 vCPUs (AMD EPYC, Intel Xeon)."]}